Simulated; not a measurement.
{"series": "the step H in the O vacancy → the vacancy + H on a nearby anion, in a cell of charge +1, at the O vacancy of amorphous SiO₂ in a stack of amorphous Al₂O₃ on amorphous SiO₂, by its depth at interface 1, amorphous Al₂O₃ under amorphous SiO₂", "what_changes": "its depth, and with it the local bonds and strain, which differ from site to site", "about": "These values are gathered from the members' own records, and the series may have further members that aren't given here. A pair of members is compared in the methods that have both. The methods disagree on it if two put it in opposite orders, each by more than any stated margin, and it's otherwise too close to tell if one is within that margin. Signs are counted likewise. A percentage is null where the mean size is within the margin. Agreement between methods doesn't show that they're right.", "quantities": [{"quantity": "the barrier from the start, in eV", "methods_and_checks": ["Plane-wave PAW DFT, with waves that fade out about a cutoff of 510 eV and end at 561, the one k-point (¼, ¼, ¼) and 0.01 eV of Gaussian smearing. A learned potential proposed each route, and r²SCAN and HSE06 each relaxed its ends and its elastic band, unless a member's note says otherwise. The other hybrids are single points on HSE06's path, and the other functionals on r²SCAN's. Each member has its own lowest route, so the partner atoms can differ, as well as what the series changes. A route has a start and an end. Each is this route's own local minimum, with the reactants or the products side by side, and their lowest form can lie well under it. Against 10 measured activation energies of H₂'s reaction with dangling bonds and of the H's loss, with zero-point terms, HSE06 was 0.35 eV off on average (16% of their size). That missed our marks, but beat predicting no change between like cases. The others' mean misses were: HISS 0.36 eV (17%), r²SCAN 0.39 eV (18%). At the Si and Ge of a channel, its barriers counted from H₂ in the gas were on average 0.33 eV too low (21%), and its energies to free an H atom 0.48 eV too high (18%). Some of the measured barriers count from H₂ dissolved in the oxide, which could move that first error by 0.1 eV (6%) either way. Those are all in Si, SiGe, SiC or SiO₂, and no other material's, passivant's or step's energy was checked."], "members": [{"member": "at a depth of -0.6 Å (O128, which was bonded to one Al and one Si)", "HSE06": 2.0, "HISS": 2.25, "r²SCAN": 2.02}, {"member": "at a depth of 0.5 Å (O196, which was bonded to one Al and one Si)", "note": "In HSE06 the path passes a well of at least 0.40 eV, so it is more than one step, and only one of its tops was climbed. In r²SCAN the path passes a well of at least 0.24 eV, so it is more than one step, and only one of its tops was climbed. In r²SCAN another route's end, with the products placed otherwise, lies 0.71 eV under this one's, so the barrier from there is that much higher.", "HSE06": 1.8, "HISS": 2.01, "r²SCAN": 1.96}], "agreement": {"margin": 0.05, "all methods": {"on_each_member's_sign": {"agree": 2, "disagree": 0}, "on_each_pair's_order": {"agree": 1, "disagree": 0}}, "HISS against HSE06": {"on_each_member's_sign": {"agree": 2, "disagree": 0}, "on_each_pair's_order": {"agree": 1, "disagree": 0}, "mean_difference": 0.23, "mean_absolute_difference_as_percent_of_the_mean_size": 12.1, "mean_absolute_difference_in_changes_between_members_as_percent_of_their_mean_size": 20.0}, "r²SCAN against HSE06": {"on_each_member's_sign": {"agree": 2, "disagree": 0}, "on_each_pair's_order": {"agree": 1, "disagree": 0}, "mean_difference": 0.09, "mean_absolute_difference_as_percent_of_the_mean_size": 4.7, "mean_absolute_difference_in_changes_between_members_as_percent_of_their_mean_size": 70.0}}}, {"quantity": "the reverse barrier, in eV", "methods_and_checks": ["Plane-wave PAW DFT, with waves that fade out about a cutoff of 510 eV and end at 561, the one k-point (¼, ¼, ¼) and 0.01 eV of Gaussian smearing. A learned potential proposed each route, and r²SCAN and HSE06 each relaxed its ends and its elastic band, unless a member's note says otherwise. The other hybrids are single points on HSE06's path, and the other functionals on r²SCAN's. Each member has its own lowest route, so the partner atoms can differ, as well as what the series changes. A route has a start and an end. Each is this route's own local minimum, with the reactants or the products side by side, and their lowest form can lie well under it. Against 10 measured activation energies of H₂'s reaction with dangling bonds and of the H's loss, with zero-point terms, HSE06 was 0.35 eV off on average (16% of their size). That missed our marks, but beat predicting no change between like cases. The others' mean misses were: HISS 0.36 eV (17%), r²SCAN 0.39 eV (18%). At the Si and Ge of a channel, its barriers counted from H₂ in the gas were on average 0.33 eV too low (21%), and its energies to free an H atom 0.48 eV too high (18%). Some of the measured barriers count from H₂ dissolved in the oxide, which could move that first error by 0.1 eV (6%) either way. Those are all in Si, SiGe, SiC or SiO₂, and no other material's, passivant's or step's energy was checked."], "members": [{"member": "at a depth of -0.6 Å (O128, which was bonded to one Al and one Si)", "HSE06": 0.39, "HISS": 0.49, "r²SCAN": 0.27}, {"member": "at a depth of 0.5 Å (O196, which was bonded to one Al and one Si)", "note": "In HSE06 the path passes a well of at least 0.40 eV, so it is more than one step, and only one of its tops was climbed. In r²SCAN the path passes a well of at least 0.24 eV, so it is more than one step, and only one of its tops was climbed. In r²SCAN another route's end, with the products placed otherwise, lies 0.71 eV under this one's, so the barrier from there is that much higher.", "HSE06": 0.42, "HISS": 0.47, "r²SCAN": 0.44}], "agreement": {"margin": 0.05, "all methods": {"on_each_member's_sign": {"agree": 2, "disagree": 0}, "on_each_pair's_order": {"agree": 0, "disagree": 0, "too_close_to_tell": 1}}, "HISS against HSE06": {"on_each_member's_sign": {"agree": 2, "disagree": 0}, "on_each_pair's_order": {"agree": 0, "disagree": 0, "too_close_to_tell": 1}, "mean_difference": 0.075, "mean_absolute_difference_as_percent_of_the_mean_size": 18.5, "mean_absolute_difference_in_changes_between_members_as_percent_of_their_mean_size": null}, "r²SCAN against HSE06": {"on_each_member's_sign": {"agree": 2, "disagree": 0}, "on_each_pair's_order": {"agree": 0, "disagree": 0, "too_close_to_tell": 1}, "mean_difference": -0.05, "mean_absolute_difference_as_percent_of_the_mean_size": 17.3, "mean_absolute_difference_in_changes_between_members_as_percent_of_their_mean_size": null}}}, {"quantity": "the reaction energy, in eV", "methods_and_checks": ["Plane-wave PAW DFT, with waves that fade out about a cutoff of 510 eV and end at 561, the one k-point (¼, ¼, ¼) and 0.01 eV of Gaussian smearing. A learned potential proposed each route, and r²SCAN and HSE06 each relaxed its ends and its elastic band, unless a member's note says otherwise. The other hybrids are single points on HSE06's path, and the other functionals on r²SCAN's. Each member has its own lowest route, so the partner atoms can differ, as well as what the series changes. A route has a start and an end. Each is this route's own local minimum, with the reactants or the products side by side, and their lowest form can lie well under it. Against 10 measured activation energies of H₂'s reaction with dangling bonds and of the H's loss, with zero-point terms, HSE06 was 0.35 eV off on average (16% of their size). That missed our marks, but beat predicting no change between like cases. The others' mean misses were: HISS 0.36 eV (17%), r²SCAN 0.39 eV (18%). At the Si and Ge of a channel, its barriers counted from H₂ in the gas were on average 0.33 eV too low (21%), and its energies to free an H atom 0.48 eV too high (18%). Some of the measured barriers count from H₂ dissolved in the oxide, which could move that first error by 0.1 eV (6%) either way. Those are all in Si, SiGe, SiC or SiO₂, and no other material's, passivant's or step's energy was checked."], "members": [{"member": "at a depth of -0.6 Å (O128, which was bonded to one Al and one Si)", "HSE06": 1.6, "HISS": 1.76, "r²SCAN": 1.74}, {"member": "at a depth of 0.5 Å (O196, which was bonded to one Al and one Si)", "note": "In HSE06 the path passes a well of at least 0.40 eV, so it is more than one step, and only one of its tops was climbed. In r²SCAN the path passes a well of at least 0.24 eV, so it is more than one step, and only one of its tops was climbed. In r²SCAN another route's end, with the products placed otherwise, lies 0.71 eV under this one's, so the barrier from there is that much higher.", "HSE06": 1.38, "HISS": 1.54, "r²SCAN": 1.52}], "agreement": {"margin": 0.05, "all methods": {"on_each_member's_sign": {"agree": 2, "disagree": 0}, "on_each_pair's_order": {"agree": 1, "disagree": 0}}, "HISS against HSE06": {"on_each_member's_sign": {"agree": 2, "disagree": 0}, "on_each_pair's_order": {"agree": 1, "disagree": 0}, "mean_difference": 0.16, "mean_absolute_difference_as_percent_of_the_mean_size": 10.7, "mean_absolute_difference_in_changes_between_members_as_percent_of_their_mean_size": 0.0}, "r²SCAN against HSE06": {"on_each_member's_sign": {"agree": 2, "disagree": 0}, "on_each_pair's_order": {"agree": 1, "disagree": 0}, "mean_difference": 0.14, "mean_absolute_difference_as_percent_of_the_mean_size": 9.4, "mean_absolute_difference_in_changes_between_members_as_percent_of_their_mean_size": 0.0}}}]}